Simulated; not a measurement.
{"formula": "Ag2BiInS4", "space_group": "Pmn2_1", "property": "band gap under pressure", "method": {"name": "r²SCAN+rVV10, from cells of slightly less and more volume with the shape and atoms relaxed, at 0 K", "program": "dft", "known_error": "In our tests of r²SCAN on nine mostly stiff crystals without moments, the gap's dE/d ln V was on average 1.0 eV from the measured one and its dE/dP 7 meV per GPa, though a soft crystal's error per GPa can be many times that."}, "notes": ["The slopes leave out spin–orbit coupling, which can change them.", "The remaining notes are on the crystal's structure and ground state.", "r²SCAN+rVV10 puts Cu's and Ag's filled d levels too high, so such a compound's gap is typically 0.6 to 1.1 eV too narrow, and can close.", "With spin–orbit coupling a gap in r²SCAN+rVV10 is usually too narrow, so it needn't be nearer the real one than the gap without."], "structure": {"cell": {"a": 9.318, "b": 6.651, "c": 6.427}, "sites": [["Ag", "4b", 0.2557, 0.1907, 0], ["Bi", "2a", 0, 0.2741, 0.4865], ["In", "2a", 0, 0.6592, 1.0076], ["S", "2a", 0, 0.3036, 0.8916], ["S", "2a", 0, 0.6571, 0.3984], ["S", "4b", 0.2211, 0.8192, 0.8943]], "relaxed_in": "r²SCAN+rVV10", "starting_structure": "a calculated one from the Alexandria database"}, "values": {"gap_slope_with_pressure_meV_per_GPa": -109, "gap_slope_with_log_volume_eV": 3.56, "least_direct_gap_slope_with_log_volume_eV": 2.52, "hydrostatic_bulk_modulus_GPa": 32.8}, "ground_state": {"method": "r²SCAN+rVV10", "program": "dft", "energy_above_hull_meV_per_atom": 76, "band_gap_eV": 1.27, "band_gap_with_spin_orbit_eV": 1.08, "magnetic_order": "none"}, "notes_on_the_results": {"notes": ["With 2% less and more volume (steps of 0.02 in ln V), and the shape and atoms relaxed, the pressure changes by +0.67 and −0.64 GPa, which is a bulk modulus of 32.8 GPa. Each 1% of volume changes a by −0.27%, b by 0.80% and c by 0.48%.", "The r²SCAN+rVV10 gap changes by −71 meV when squeezed and by +71 meV when stretched, so dE/d ln V is 3.56 eV and dE/dP is −108.5 meV per GPa.", "The least direct gap changes by −53 meV when squeezed and by +48 meV when stretched, so its dE/d ln V is 2.52 eV and its dE/dP is −76.8 meV per GPa."]}, "run_times": {"this_property": ["r²SCAN+rVV10 relaxation in a fixed cell, 6 runs (16 atoms, 96 k-points): from 25 s (3 steps) to 47 s (5 steps) on 16 vCPUs (AMD EPYC), summing to 3.5 min.", "r²SCAN+rVV10 single point with band energies, 3 runs (16 atoms, 24 k-points): from 15 s (bands at 49 k-points) to 19 s (bands at 76 k-points) on 16 vCPUs, summing to 50 s.", "Together these used 70 vCPU-minutes."]}}